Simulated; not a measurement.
{"material": "amorphous Ti₀.₇Sm₀.₃O₁.₈₅ on 4H-SiC", "family": "amorphous insulators on GaN and silicon carbide", "design": {"channel": "4H-SiC", "host": "Ti", "guest": "Sm", "share": 0.3, "nitrogen": 0}, "what": "one cell of amorphous Ti₀.₇Sm₀.₃O₁.₈₅", "formula": "Sm10Ti24O63", "method": "Quenched from the melt with the learned potential PET-MAD, which also gave the vibrations, and relaxed with its cell in r²SCAN (our DFT code). The gap with vibrations is from one snapshot, so its difference from the gap at rest is noisy. A gap is at Γ. It passes over one filled level for every 20 anions, and up to as many empty ones that are spread over fewer than ten atoms. The number of empty levels that are passed over is 1 in r²SCAN, 0 in HSE06, and in dielectric-dependent PBE0 0 at rest and 3 in the snapshot. So those four gaps may not all end on the same level. With no empty level passed over in each, and the same filled ones, the gaps would be 3.45, 4.65, 5.26 and 5.06 eV. Our DFT code is version 0.2.0, and VASP is version 6.6.1, in our patched build r10. PET-MAD gives forces in two ways, as the gradient of its energy and by a quicker direct prediction, which needn't agree with it. This cell was quenched with the gradient, and the glasses in the method's own check against measurements with the direct forces. The optical permittivity is from r²SCAN in VASP.", "check_against_measurements": {"summary": "Barriers for holes were compared with 18 photoemission values from three groups, mostly of simple oxides on GaN. A change of insulator within one group's values was 0.63 eV off, against 1.03 eV for predicting no change, but among the metal oxides alone it was hardly better than predicting no change. Barriers for electrons failed the same check (1.6 eV off, no better than no change), and oxynitrides, the interface's own dipole and the other properties are unchecked.", "properties": {"barrier for holes": {"bar": "missed, with an error in a change of 0.63 eV, where 0.5 was allowed and predicting no change gives 1.03", "least_change_taken_as_resolved": "0.65 eV"}}, "failed": {"barrier for electrons": "an error in a change of 1.63 eV, against a bar of 0.50 and 1.60 for predicting no change"}}, "known_limit": "Against 12 measured cases on GaN and SiC, ten of this method's conduction edges were within about 0.8 eV, as often high as low. MgO's was about 3 eV too low, and that of an oxide of Al and Ti 1.5 eV too high. So a change in the barrier for electrons between insulators was no better than predicting none. Where our DFT code holds a lanthanide's 4f shell in the core, it uses pslibrary's PAW files with an added f projector. That projector was set by agreement with VASP, so a repeat in VASP isn't wholly independent.", "caveats": ["The learned potential treated Sm as Y. DFT has Sm with its 4f shell in the core, so the edges leave out any 4f levels.", "By our own rule, a cell is partly crystallised if its cations' strongest Bragg peak is over half a perfect crystal's. Glassy ones have 0.15 to 0.4 of it, and some lie between.", "The hybrid's gaps of these glasses can miss those of real films by about 2 eV either way. Silica's is 9.9 eV against a measured 8.9 (Afanas'ev and Stesmans, 2000), and MgO's barriers on GaN are 2.3 eV for holes and 0.1 for electrons, against a measured 1.2 and 2.8 (Supardan and colleagues, 2019)."], "quench_ps": 14.4, "partly_crystallised": false, "density_g_cm3": 4.404, "optical_permittivity_zz": 4.284, "gap_ev": {"r2scan": 3.576, "hse06": 4.655, "dielectric_dependent_pbe0": 5.263, "dielectric_dependent_pbe0_with_vibrations": 5.271}, "cations": {"Sm": {"anions_around": 6.7, "median_bond_angstrom": 2.378}, "Ti": {"anions_around": 5.167, "median_bond_angstrom": 1.918}}, "largest_force_left_ev_angstrom": 0.047, "structure_from_learned_potential": {"lattice_angstrom": [[11.098, 0.0, 0.0], [0.0, 11.098, 0.0], [0.0, 0.0, 11.098]], "sites_fractional": [["Ti", 0.0041, 0.3273, 0.6601], ["O", 0.9988, 0.5307, 0.9449], ["Ti", 0.827, 0.6939, 0.381], ["O", 0.3419, 0.8007, 0.7885], ["O", 0.5, 0.23, 0.9507], ["O", 0.3541, 0.2699, 0.7711], ["Sm", 0.6465, 0.5418, 0.637], ["Sm", 0.3446, 0.2975, 0.568], ["Ti", 0.2387, 0.3536, 0.8454], ["Ti", 0.0487, 0.6141, 0.5665], ["Ti", 0.7861, 0.0356, 0.3866], ["Ti", 0.5736, 0.091, 0.6086], ["Ti", 0.8103, 0.3842, 0.4124], ["O", 0.9947, 0.5118, 0.685], ["O", 0.5609, 0.0937, 0.7651], ["O", 0.0603, 0.188, 0.2501], ["O", 0.5822, 0.9554, 0.0243], ["O", 0.3436, 0.6464, 0.0326], ["Sm", 0.8181, 0.4036, 0.9328], ["O", 0.1172, 0.7021, 0.6782], ["O", 0.9657, 0.9062, 0.6733], ["O", 0.4268, 0.487, 0.4959], ["O", 0.9403, 0.3101, 0.8118], ["O", 0.5649, 0.7089, 0.9624], ["Ti", 0.4156, 0.8159, 0.642], ["O", 0.1236, 0.7425, 0.9095], ["Ti", 0.4768, 0.1275, 0.3376], ["O", 0.8908, 0.7279, 0.228], ["O", 0.6448, 0.4141, 0.3553], ["Ti", 0.4986, 0.8307, 0.0704], ["O", 0.9836, 0.3119, 0.4834], ["O", 0.3669, 0.0035, 0.3243], ["O", 0.6788, 0.6626, 0.4521], ["O", 0.7825, 0.5589, 0.0571], ["O", 0.5458, 0.2677, 0.6153], ["Ti", 0.8907, 0.0397, 0.6585], ["O", 0.1588, 0.6389, 0.155], ["O", 0.2641, 0.1933, 0.113], ["O", 0.8197, 0.8021, 0.9643], ["O", 0.69, 0.294, 0.8306], ["Ti", 0.0475, 0.1675, 0.4153], ["O", 0.2665, 0.9233, 0.5986], ["O", 0.8138, 0.2313, 0.3309], ["O", 0.1643, 0.4193, 0.1687], ["Sm", 0.6691, 0.1029, 0.9311], ["O", 0.1245, 0.2737, 0.9376], ["O", 0.1965, 0.1793, 0.4934], ["Sm", 0.2164, 0.0156, 0.1862], ["O", 0.4158, 0.1123, 0.5174], ["O", 0.4508, 0.4121, 0.1651], ["Ti", 0.5367, 0.2948, 0.7838], ["O", 0.1634, 0.3456, 0.6817], ["O", 0.1114, 0.0357, 0.8705], ["O", 0.9348, 0.7064, 0.4992], ["O", 0.1406, 0.0003, 0.3713], ["O", 0.3878, 0.7524, 0.4772], ["O", 0.4198, 0.2877, 0.3715], ["Ti", 0.7298, 0.6702, 0.9489], ["O", 0.9665, 0.122, 0.0453], ["O", 0.7436, 0.5751, 0.8136], ["O", 0.9323, 0.0593, 0.467], ["O", 0.3281, 0.8765, 0.0853], ["Ti", 0.0816, 0.5961, 0.8259], ["O", 0.7371, 0.0677, 0.5764], ["Ti", 0.49, 0.4295, 0.3321], ["Ti", 0.9977, 0.1437, 0.8783], ["Ti", 0.4165, 0.2659, 0.0802], ["O", 0.3706, 0.5704, 0.2846], ["Sm", 0.1477, 0.8847, 0.7559], ["Ti", 0.1075, 0.2814, 0.1097], ["O", 0.2296, 0.5254, 0.8187], ["Sm", 0.9687, 0.5517, 0.1562], ["O", 0.5015, 0.1653, 0.1832], ["Sm", 0.5735, 0.8312, 0.403], ["O", 0.7456, 0.2372, 0.0627], ["Sm", 0.9021, 0.8882, 0.1138], ["O", 0.5314, 0.9192, 0.5906], ["O", 0.509, 0.6835, 0.6753], ["Ti", 0.3278, 0.6059, 0.4372], ["O", 0.9441, 0.3502, 0.1168], ["O", 0.7815, 0.413, 0.5647], ["O", 0.849, 0.0692, 0.8277], ["O", 0.0957, 0.8769, 0.1186], ["O", 0.5484, 0.7963, 0.2164], ["O", 0.5133, 0.4588, 0.77], ["Ti", 0.2016, 0.7623, 0.0564], ["O", 0.3241, 0.4046, 0.9892], ["O", 0.0102, 0.1539, 0.6742], ["O", 0.7735, 0.872, 0.3899], ["Ti", 0.2677, 0.0239, 0.4717], ["Ti", 0.3027, 0.518, 0.1262], ["Sm", 0.4201, 0.6193, 0.8463], ["O", 0.1735, 0.5659, 0.4676], ["O", 0.8774, 0.5206, 0.3424], ["O", 0.8234, 0.0355, 0.2198], ["O", 0.6118, 0.049, 0.385], ["Ti", 0.8594, 0.2007, 0.1654]]}, "structure_after_r2scan": {"lattice_angstrom": [[10.848, 0.227, -0.049], [0.227, 11.379, 0.174], [-0.049, 0.174, 11.189]], "sites_fractional": [["Ti", 0.9766, 0.3339, 0.6583], ["O", 0.9983, 0.532, 0.9429], ["Ti", 0.8402, 0.6932, 0.3824], ["O", 0.3471, 0.806, 0.7855], ["O", 0.4953, 0.2382, 0.9532], ["O", 0.3448, 0.2672, 0.7719], ["Sm", 0.6418, 0.526, 0.6231], ["Sm", 0.3273, 0.3076, 0.5623], ["Ti", 0.2212, 0.3468, 0.8389], ["Ti", 0.0708, 0.6102, 0.574], ["Ti", 0.7856, 0.0239, 0.3904], ["Ti", 0.5621, 0.0876, 0.6188], ["Ti", 0.8383, 0.3851, 0.4169], ["O", 0.9957, 0.5249, 0.6902], ["O", 0.5562, 0.0931, 0.7744], ["O", 0.0652, 0.1828, 0.2185], ["O", 0.6251, 0.9463, 0.0505], ["O", 0.3392, 0.6289, 0.0329], ["Sm", 0.8058, 0.4085, 0.938], ["O", 0.1325, 0.7016, 0.6803], ["O", 0.9588, 0.9119, 0.665], ["O", 0.462, 0.4872, 0.4935], ["O", 0.9307, 0.3142, 0.8118], ["O", 0.5622, 0.724, 0.9635], ["Ti", 0.408, 0.8168, 0.6365], ["O", 0.1311, 0.7372, 0.9099], ["Ti", 0.4731, 0.1283, 0.3386], ["O", 0.8799, 0.7268, 0.2263], ["O", 0.6629, 0.4058, 0.37], ["Ti", 0.5127, 0.8366, 0.0762], ["O", 0.9981, 0.3156, 0.479], ["O", 0.3637, 0.0083, 0.3242], ["O", 0.6921, 0.6616, 0.4562], ["O", 0.7735, 0.5672, 0.0577], ["O", 0.5396, 0.2616, 0.6164], ["Ti", 0.8842, 0.0476, 0.6515], ["O", 0.1598, 0.6421, 0.1624], ["O", 0.2769, 0.1909, 0.1239], ["O", 0.8338, 0.7893, 0.9495], ["O", 0.685, 0.293, 0.8299], ["Ti", 0.0333, 0.1735, 0.3898], ["O", 0.2598, 0.9288, 0.5929], ["O", 0.8609, 0.2529, 0.321], ["O", 0.1563, 0.4259, 0.1961], ["Sm", 0.6791, 0.1127, 0.9469], ["O", 0.1184, 0.258, 0.9368], ["O", 0.1875, 0.1841, 0.4745], ["Sm", 0.206, 0.0138, 0.1781], ["O", 0.4092, 0.1153, 0.5164], ["O", 0.4592, 0.4154, 0.1624], ["Ti", 0.5286, 0.2915, 0.7809], ["O", 0.147, 0.3462, 0.6863], ["O", 0.1012, 0.0337, 0.8822], ["O", 0.9711, 0.7032, 0.4798], ["O", 0.128, 0.0092, 0.366], ["O", 0.3789, 0.7537, 0.4692], ["O", 0.4263, 0.2928, 0.3707], ["Ti", 0.7285, 0.6743, 0.9423], ["O", 0.9064, 0.1075, 0.0231], ["O", 0.7198, 0.5747, 0.8158], ["O", 0.9269, 0.0758, 0.4693], ["O", 0.3342, 0.8679, 0.0802], ["Ti", 0.0845, 0.5981, 0.8292], ["O", 0.7258, 0.0639, 0.5724], ["Ti", 0.5043, 0.4246, 0.3306], ["Ti", 0.9843, 0.1431, 0.8688], ["Ti", 0.4211, 0.2721, 0.0867], ["O", 0.3718, 0.5608, 0.2921], ["Sm", 0.1426, 0.8885, 0.7583], ["Ti", 0.134, 0.2988, 0.1026], ["O", 0.2318, 0.5157, 0.8235], ["Sm", 0.9689, 0.5525, 0.1548], ["O", 0.5123, 0.1684, 0.1883], ["Sm", 0.5723, 0.8301, 0.4058], ["O", 0.7325, 0.2639, 0.0796], ["Sm", 0.8771, 0.8929, 0.1073], ["O", 0.5249, 0.9186, 0.5957], ["O", 0.5006, 0.6784, 0.6602], ["Ti", 0.3468, 0.6011, 0.4452], ["O", 0.9536, 0.3464, 0.0962], ["O", 0.8159, 0.4007, 0.5815], ["O", 0.837, 0.0719, 0.8114], ["O", 0.0866, 0.8713, 0.1098], ["O", 0.5506, 0.7808, 0.2188], ["O", 0.4984, 0.4508, 0.7593], ["Ti", 0.2031, 0.7595, 0.0581], ["O", 0.2838, 0.3882, 0.0165], ["O", 0.0006, 0.1613, 0.6795], ["O", 0.7843, 0.8671, 0.3947], ["Ti", 0.259, 0.0315, 0.466], ["Ti", 0.2961, 0.5152, 0.138], ["Sm", 0.4256, 0.6204, 0.845], ["O", 0.2079, 0.5358, 0.5011], ["O", 0.888, 0.5221, 0.3489], ["O", 0.8282, 0.0496, 0.2352], ["O", 0.6093, 0.0391, 0.3785], ["Ti", 0.8676, 0.2105, 0.1549]]}, "run_times": ["r²SCAN and HSE06 on the channel's crystal in our DFT code (8 atoms): 8 s on 16 vCPUs (Intel Xeon).", "melt and quench of the insulator on the channel with PET-MAD, 10 runs (274 atoms): 869 to 2,784 s each on 16 vCPUs (AMD EPYC, Intel Xeon).", "r²SCAN relaxation of the stack in our DFT code, 10 runs (370 atoms): 229 to 608 s each on 16 vCPUs (Intel Xeon).", "melt, quench and vibrations of the glass with PET-MAD, on its energy's gradient, 6 runs (97 atoms): 3,347 to 3,597 s each on 4 vCPUs (AMD EPYC).", "r²SCAN relaxation of the glass in our DFT code, 6 runs (97 atoms): 158 to 494 s each on 16 vCPUs (AMD EPYC).", "levels of the glass in our DFT code, once with HSE06 and twice with dielectric-dependent PBE0, 6 runs (97 atoms): 223 to 810 s each on 16 vCPUs (AMD EPYC, Intel Xeon)."]}